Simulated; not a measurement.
{"formula": "BaSnO3", "space_group": "Pm-3m", "property": "quasiparticle band gap", "method": {"name": "G₀W₀ from r²SCAN, without phonons or spin–orbit coupling, but for the values that name the coupling", "program": "dft", "known_error": "In our tests on 25 oxides such as SnO₂, CaO and LaAlO₃, G₀W₀ from r²SCAN missed 12 measured band gaps by 0.4 eV on average, either way, and lay 0.3 above 13 edges of absorption."}, "notes": ["For the gap with spin–orbit coupling, each band edge is moved as the coupling moves it in r²SCAN.", "Excitons absorb light below this gap: by some tens of meV in a covalent semiconductor, by up to several tenths of an eV in an oxide, and by 1 to 4 eV where molecular ions or separate groups, such as NO₂⁻ or VO₄³⁻, hold them.", "The DFT code gives the quasiparticle levels, and our own scripts extrapolate them in plane waves and k-points and interpolate them onto a denser mesh of k-points."], "structure": {"cell": {"a": 4.131}, "sites": [["Ba", "1a", 0, 0, 0], ["Sn", "1b", 0.5, 0.5, 0.5], ["O", "3c", 0, 0.5, 0.5]], "relaxed_in": "r²SCAN", "starting_structure": "a measured one from the Crystallography Open Database"}, "values": {"band_gap_eV": 2.97, "gap_type": "indirect", "valence_top_at": "R", "conduction_bottom_at": "Γ", "least_direct_gap_eV": 3.43, "least_direct_gap_at": "Γ", "numerical_error_eV": 0.07, "quasiparticle_weight_at_valence_top": 0.77, "quasiparticle_weight_at_conduction_bottom": 0.84, "gap_between_the_same_states_in_r²SCAN_eV": 1.56, "gap_between_the_same_states_with_bare_exchange_eV": 10.9, "band_gap_with_spin_orbit_eV": 2.97, "least_direct_gap_with_spin_orbit_eV": 3.38}, "measured": ["The measured band gap is 3.17 eV, an indirect gap, at 5 K, by optical absorption, on a single crystal, taken here to be of the form with space group Pm-3m (Galazka et al., Journal of Physics: Condensed Matter, 2017).", "The measured least direct gap is 3.57 eV, an onset not corrected for exciton binding, at 300 K, by electron energy-loss spectroscopy, on a single crystal (Aggoune et al., arXiv:2105.07817, 2021).", "A measured gap includes the effects of vibrations and of spin–orbit coupling, which usually narrow it, and an optical one is lower again by the exciton's binding. Where the gap is indirect, a value that isn't said to be direct or indirect may be the lowest direct gap.", "Measured: band gap 3.1 eV (perovskite).", "Measured: band gap 3.2 eV (perovskite).", "Measured: band gap 3.0 eV (cubic perovskite, indirect, approximate).", "Measured: smallest direct gap 3.5 eV (cubic perovskite, approximate).", "Measured: smallest direct gap 3.57 eV (cubic perovskite, single crystal, 300 K, STEM-EELS).", "Measured: smallest direct gap 3.1 eV (cubic perovskite, single crystal, optical transmission)."], "ground_state": {"method": "r²SCAN", "program": "dft", "energy_above_hull_meV_per_atom": 0, "band_gap_eV": 1.56, "band_gap_with_spin_orbit_eV": 1.57, "magnetic_order": "none"}, "notes_on_the_results": {"notes": ["On 128 k-points, with the screening and the empty bands cut off at 100 eV, G₀W₀'s gap is an unconverged 2.57 eV. Extrapolating the mesh, from 32 and 128 points, changes that by +0.03 eV. Extrapolating the basis, by runs with harder PAW files and cutoffs of up to 400 eV on a coarser mesh, and by a remainder that is fitted to higher cutoffs in small cells, changes it by +0.37 eV. The numerical error is about ±0.07 eV, mostly from the basis.", "Spin–orbit coupling changes r²SCAN's gap by under 0.02 eV."]}, "run_times": {"this_property": ["G₀W₀@r²SCAN quasiparticle energies with their ground state, 6 runs (5 atoms): from 12 s (2×2×2 k-mesh, 181 bands, 100 eV screening cutoff) to 10 min (2×2×2 k-mesh, 1,306 bands, 400 eV screening cutoff) on 4 vCPUs (Intel Xeon), summing to 17 min.", "r²SCAN single point with band energies (5 atoms, 128 k-points, bands at 10 k-points): 2 s on 4 vCPUs (Intel Xeon).", "r²SCAN+SOC single point with band energies (5 atoms, 128 k-points, with a search for the band edges): 32 s on 4 vCPUs (Intel Xeon).", "Together these used 70 vCPU-minutes."]}}